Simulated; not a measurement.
{"formula": "La2O2(O2)", "space_group": "C2/m", "property": "electric field gradients and quadrupole couplings", "method": {"name": "r²SCAN", "program": "dft", "known_error": "In our tests on 74 crystals, 83 quadrupole couplings of various elements lay typically 10% from the measured ones, and within 25% four times in five, though small ones can be far off."}, "notes": ["The gradients are for atoms at rest. Vzz is the tensor's principal value of largest size. A coupling is the size of eQVzz/h, for the isotope's tabulated quadrupole moment Q (Stone, IAEA, INDC(NDS)-0833, 2021). A site's number counts its element's sites in the structure's order.", "The remaining notes are on the crystal's structure and ground state.", "The gap in r²SCAN is typically 20 to 30% too narrow, by our tests."], "caution": "Some of these results are doubtful; see the notes after them.", "structure": {"cell": {"a": 6.811, "b": 4.126, "c": 6.683, "beta": 97.82}, "sites": [["La", "4i", 0.2008, 0, 0.2312], ["O", "4i", 0.1532, 0, 0.8614], ["O", "4i", 0.4271, 0, 0.5729]], "relaxed_in": "r²SCAN", "starting_structure": "a calculated one from the Open Quantum Materials Database"}, "values": {"sites": {"La": {"Vzz_1e21_V_per_m2": 5.32, "asymmetry": 0.18, "Vzz_axis": "at 60° to its shortest bond (to O)", "isotope": "139La", "quadrupole_coupling_size_MHz": 26.5, "highest_NQR_line_MHz": 5.66}, "O1": {"Vzz_1e21_V_per_m2": 0.29, "asymmetry": 0.81, "isotope": "17O", "quadrupole_coupling_size_MHz": 0.177, "highest_NQR_line_MHz": 0.048}, "O2": {"Vzz_1e21_V_per_m2": 29.2, "asymmetry": 0.11, "isotope": "17O", "quadrupole_coupling_size_MHz": 18.1, "highest_NQR_line_MHz": 5.4}}}, "ground_state": {"method": "r²SCAN", "program": "dft", "energy_above_hull_meV_per_atom": 0, "magnetic_order": "none"}, "notes_on_the_results": {"notes": ["Where the asymmetry is near 1, Vzz's sign and axis say little."]}, "run_times": {"this_property": ["r²SCAN single point with electric field gradients (6 atoms, 432 k-points): 19 s on 4 vCPUs (Intel Xeon)."]}}